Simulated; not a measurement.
{"formula": "AgCuBrCl2", "space_group": "P-1", "property": "relaxed structure and formation energy", "method": {"name": "r²SCAN+rVV10", "program": "dft"}, "notes": ["The hull is built from a list of measured and predicted phases of these elements, in the same method. Most of those were relaxed by a learned potential and then loosely by DFT, which in a few left the potential's cell as it was.", "In our tests the cohesive energies of 22 transition metals missed by 0.4 eV per atom on average, and a compound carries its elements' errors in proportion.", "A label such as Cl1 counts that element's sites, in the structure's order.", "The formation energy is relative to fcc Ag, fcc Cu, solid Br₂ and Cl₂ molecules.", "Our list of phases has no other structure of this formula, so none was compared.", "r²SCAN binds monovalent Cu in halides too weakly against divalent Cu and the metal, by 0.3 to 0.5 eV for each Cu atom in our tests against measurement. So it makes the real CuCl, CuBr and CuI unstable, and halides with less Cu too stable.", "Its gap is called direct or indirect in the zone of the magnetic cell, which is twice as large as the crystal's primitive cell and folds its bands.", "Without a U, the gap in r²SCAN+rVV10 of a compound with moments on an open d shell can be several times too narrow.", "r²SCAN+rVV10 can choose the wrong magnetic order, or give one to a crystal that really has none."], "structure": {"cell": {"a": 3.885, "b": 6.676, "c": 8.907, "alpha": 83.01, "beta": 79.65, "gamma": 75.91}, "sites": [["Ag", "2i", 0.0059, 0.1978, 0.0594], ["Cu", "2i", 0.2923, 0.3842, 0.6532], ["Br", "2i", 0.4359, 0.0375, 0.7823], ["Cl", "2i", 0.1912, 0.5108, 0.1658], ["Cl", "2i", 0.2061, 0.7069, 0.5227]], "relaxed_in": "r²SCAN+rVV10", "before_relaxation": {"source": "a calculated one from the Alexandria database", "space_group": "P2_1/m", "cell": {"a": 7.251, "b": 3.781, "c": 9.894, "beta": 95.53}, "sites": [["Ag", "2e", 0.1624, 0.25, 0.1519], ["Cu", "2e", 0.3594, 0.25, 0.6663], ["Br", "2e", 0.0985, 0.25, 0.8365], ["Cl", "2e", 0.595, 0.25, 0.8305], ["Cl", "2e", 0.7155, 0.25, 0.4501]]}}, "values": {"formation_energy_eV_per_atom": -0.623, "energy_above_hull_meV_per_atom": 34, "cohesive_energy_eV_per_atom": 2.9, "band_gap_eV": 0.79, "gap_is_direct": false, "least_direct_gap_eV": 0.82, "density_g_per_cm3": 4.87, "volume_Å3_per_atom": 21.97, "magnetic_order": "antiferromagnetic", "kind_of_order_is_decided_in_this_method": true, "net_moment_μB_per_formula_unit": 0.0, "dimensions_of_bonding": 3, "is_polar": false, "nearest_neighbours_Å": {"Cu–Cl": 2.27, "Cu–Br": 2.44, "Ag–Cl": 2.69}, "neighbours": {"Ag": "2 Cl at 2.69 and 2.70 Å, 3 Br (1 at 2.70, 1 at 2.84 and 1 at 2.88 Å) and 1 Ag at 2.98 Å", "Cu": "5 Cl (3 at 2.27 to 2.30 and 2 at 2.91 to 3.04 Å) and 1 Br at 2.44 Å [CuCl₅Br octahedron, uneven bonds, angles 84 to 96°]", "Br": "1 Cu at 2.44 Å and 3 Ag (1 at 2.70, 1 at 2.84 and 1 at 2.88 Å)", "Cl1": "2 Cu at 2.27 and 3.04 Å and 2 Ag at 2.69 and 2.70 Å", "Cl2": "3 Cu (1 at 2.28, 1 at 2.30 and 1 at 2.91 Å, the nearest two 93° apart)"}, "shortest_distances_of_other_pairs_Å": {"Cu–Cu": 3.32, "Ag–Cu": 3.74}, "lowest_mixture_of_other_formulas": [{"formula": "CuCl2", "space_group": "C2/m", "share_of_atoms": 0.6, "formation_energy_eV_per_atom": -0.804, "structure_is_from": "the Materials Project"}, {"formula": "AgBr", "space_group": "Fm-3m", "share_of_atoms": 0.4, "formation_energy_eV_per_atom": -0.436, "structure_is_from": "the Materials Project"}], "energy_above_that_mixture_meV_per_atom": 34}, "notes_on_the_results": {"notes": ["DFT reaches this structure both by itself and after a learned potential has taken the relaxation's first steps. No distortion of lower symmetry was looked for, except any that an order of spins or orbitals brings, so the crystal may be unstable against one.", "The crystal's relaxation began in space group P2_1/m with 10 atoms in the primitive cell, and didn't keep that symmetry.", "Through its 3 Br and 2 Cl, Ag shares edges with 3 Ag and 1 Cu, and corners with 2 Ag (Ag–Br–Ag 89°) and 5 Cu. Through its 1 Br and 5 Cl, Cu shares edges with 1 Ag and 4 Cu, and corners with 5 Ag."], "on_the_method": {"known_error": "On compounds with a large volume per atom in our tests, it missed measured formation enthalpies by 0.06 eV per atom and volumes by 1.7% on average. Its competing phases and elements may have used any of our builds. Put on one zero, their energies agreed within 0.13 meV per atom in nine of ten, but about one magnetic run in fifty ended in another state."}}, "run_times": {"relaxation_and_ground_state": ["The learned potential PET-MAD, first guess at the structure, which DFT may not use (10 atoms): 14 s on 4 vCPUs (AMD EPYC).", "r²SCAN+rVV10 single point, 3 runs (10 atoms): from 15 s (40 k-points, spin-polarised) to 16 s (120 k-points, light settings) on 4 vCPUs (Intel Xeon), summing to 46 s.", "r²SCAN+rVV10 single point, 42 runs (spin-polarised): from 5 s (10 atoms, 144 k-points, light settings) to 3.6 min (20 atoms, 240 k-points) on 16 vCPUs, summing to 21 min.", "r²SCAN+rVV10 relaxation, 10 runs (spin-polarised): from 15 s (10 atoms, 72 k-points, 2 steps) to 2.9 min (20 atoms, 90 k-points, 15 steps) on 16 vCPUs (Intel Xeon), summing to 12 min.", "r²SCAN+rVV10 single point (20 atoms, 60 k-points, spin-polarised, light settings): 3.0 min on 16 vCPUs (Intel Xeon).", "r²SCAN+rVV10 single point with band energies, 2 runs (20 atoms, 240 k-points, spin-polarised): 65 s (bands at 104 k-points) and 4.0 min (bands at 191 k-points) on 16 vCPUs.", "Together these used 11 vCPU-hours."]}}